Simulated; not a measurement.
{"material": "amorphous SiO₂/largely crystalline HfO₂ with an oxide layer of 50% Ca and 50% La", "family": "dipole layers between amorphous silica and largely crystalline hafnia", "design": {"dopant": "Ca", "codopant": "La", "share": 50}, "added_cations_1e14_per_cm2": {"Ca": 3.63, "La": 3.63}, "method": "Learned potentials made this structure. NEP89 quenched the two films, and PET-MAD relaxed them, and then, with every mass set to 25 u, melted the middle of the stack at 5000 K, held it at 3200 K for 4.5 ps, cooled it to 1400 K in 9 ps and then to 100 K, and relaxed it. r²SCAN at 500 eV (PAW, Γ point, dipole correction) then relaxed it for up to 12 steps, towards 0.12 eV/Å. Atoms tagged 0 stayed where the potentials put them, and those tagged 2 moved as one body. The undoped stacks' and crystalline oxides' values were calculated beforehand in the DFT code, with the same PAW files. A threshold shift is the vacuum step of a blank, which is the same stack with a layer of HfO₂, less this stack's.", "check_against_measurements": "This method missed its check: for six elements, differences between mean shifts were 0.32 V off, where 0.25 was allowed and predicting no change gives 0.44. That supports a large change's direction, and not its size. The other quantities are unchecked. No measured shift was compared for Ca.", "limits": "There is no silicon channel, gate metal or fixed charge, and the layer was put at the interface by hand. The potentials have no explicit long-range electrostatics. PET-MAD's energies favour large dipoles more than r²SCAN's do, so it probably exaggerates differences between layers. The slab's free faces can set its gap. The melt's height is fixed by an assumed volume for each oxide, which the added thickness mostly repeats.", "note": "This is one small glass. Its step scatters from glass to glass by 0.6 to 1.2 V, depending on the layer, so only the mean of many is a prediction. A state's shares are as the DFT code divides it among the atoms, and another division would give other shares.", "zero_of_the_shifts": "The blank only adds HfO₂ to HfO₂, which should shift nothing, yet its vacuum step lies 0.26 ± 0.05 V from that of the stack with no layer, for an unknown cause. So the zero of these shifts is unsure by about that much, and those from the blank were mostly more negative than the measured ones.", "threshold_shift_of_all_cells_V": {"mean": -0.722, "standard_error": 0.076, "cells": 127, "mean_from_the_stack_with_no_layer": -0.454}, "r2SCAN": {"vacuum_step_hafnia_less_silica_eV": 0.072, "slab_gap_eV": 3.81, "highest_filled_state_shares": {"O": 0.95, "Si": 0.0, "Hf": 0.05, "Ca": 0.0, "La": 0.0}, "lowest_empty_state_shares": {"O": 0.58, "Si": 0.11, "Hf": 0.08, "Ca": 0.06, "La": 0.16}, "threshold_shift_V": -1.597, "largest_force_left_eV_per_angstrom": 0.478, "dopants": {"Ca": {"effective_coordination_number": 4.9, "oxygen_bond_angstrom": 2.372, "share_of_its_oxygens_on_Si": 0.53, "share_of_its_oxygens_on_Hf": 0.58}, "La": {"effective_coordination_number": 5.17, "oxygen_bond_angstrom": 2.404, "share_of_its_oxygens_on_Si": 0.5, "share_of_its_oxygens_on_Hf": 0.5}}, "Si_O_Si_bridges": 44, "oxygens_on_one_Si": 10, "O_O_bonds": 0}, "structure_from_the_learned_potentials": {"cell_angstrom": [10.5, 10.5, 29.0], "elements": "O Si Si O O O Si O O O O Si O Si Si O Si Si O O O Si Si O O O O O O O O O Si O O O Si Si O O O Si O O O O Si O Si O Si O O O O Si O O Si Si O O Si Si O O Si O Si O O O Hf O O Hf O O Hf O O O Hf Hf Hf O O Hf O O Hf O O Hf O O O Hf O O O O O O Hf Hf O O O O O O O O O O O Hf Hf O O O O O O Hf Hf O O Hf O O Hf Hf Hf O O O O Hf O Hf Hf Hf O Ca O O O Ca La O Ca Ca O O O La O La O La", "tags": "110111100111101011111011101101111001010000000011000001100111110010010000122122112221122122111222111111122111211212221221112122122211222221111221111111111111111111", "positions_angstrom": [[1.564, 2.614, 9.639], [1.686, 7.925, 9.375], [0.545, 3.571, 8.866], [2.937, 0.551, 10.334], [0.012, 4.723, 9.817], [8.672, 1.857, 10.37], [2.686, 2.38, 13.205], [4.433, 6.752, 5.279], [5.133, 9.379, 5.774], [9.0, 9.362, 10.868], [4.846, 5.515, 9.573], [9.784, 5.554, 11.021], [0.411, 8.829, 12.797], [8.955, 9.348, 6.915], [5.341, 6.236, 13.85], [5.259, 4.156, 5.334], [1.03, 5.172, 13.595], [10.086, 8.364, 11.533], [1.572, 1.81, 12.145], [5.54, 1.386, 10.575], [8.873, 4.331, 11.658], [8.358, 6.497, 8.169], [3.645, 9.729, 10.958], [6.876, 2.869, 12.183], [4.117, 2.728, 12.336], [4.256, 7.725, 7.716], [8.65, 6.396, 9.78], [1.819, 6.392, 14.319], [6.817, 6.023, 8.092], [2.957, 1.461, 14.443], [10.179, 4.833, 14.381], [9.267, 6.945, 11.993], [5.897, 0.192, 9.506], [9.848, 2.943, 7.891], [9.446, 10.3, 8.129], [5.817, 0.94, 13.418], [4.066, 5.213, 5.713], [5.563, 1.907, 12.147], [5.896, 3.523, 7.745], [5.955, 1.586, 5.819], [10.474, 4.151, 5.602], [6.244, 3.152, 6.199], [1.408, 8.662, 7.952], [2.59, 8.597, 5.711], [10.284, 9.016, 5.99], [8.441, 7.936, 7.489], [7.936, 3.178, 10.979], [0.242, 0.424, 10.202], [6.064, 0.06, 6.433], [7.864, 3.404, 6.012], [1.165, 8.214, 6.419], [2.559, 4.74, 5.265], [1.379, 4.453, 7.768], [7.432, 10.376, 9.493], [4.526, 6.394, 12.453], [1.242, 4.994, 6.216], [0.971, 6.608, 6.248], [2.445, 6.446, 9.245], [1.516, 1.292, 10.6], [9.084, 0.21, 9.764], [5.118, 9.423, 10.24], [7.029, 4.05, 9.925], [9.262, 3.897, 6.677], [3.867, 6.323, 8.506], [2.732, 8.547, 10.388], [5.434, 0.229, 7.933], [4.122, 8.143, 6.118], [0.368, 7.692, 10.24], [6.134, 4.733, 8.806], [9.126, 5.378, 7.319], [7.634, 10.082, 6.276], [3.843, 5.244, 7.312], [5.331, 5.596, 19.615], [5.45, 7.759, 21.918], [5.449, 10.482, 21.725], [6.069, 4.657, 16.536], [8.95, 7.758, 21.917], [7.202, 5.272, 23.68], [9.629, 10.442, 16.216], [1.95, 6.576, 17.919], [8.952, 10.482, 21.726], [0.199, 2.832, 23.73], [8.95, 3.979, 23.307], [0.261, 2.149, 18.307], [7.309, 2.317, 18.286], [3.699, 5.273, 23.68], [8.948, 2.508, 21.917], [2.067, 5.495, 19.532], [3.699, 8.081, 23.732], [7.2, 2.831, 23.735], [8.916, 10.16, 19.617], [5.195, 6.35, 17.558], [6.891, 6.156, 13.339], [8.951, 9.228, 23.308], [0.2, 8.081, 23.731], [0.201, 0.023, 23.682], [9.116, 3.368, 18.424], [3.515, 2.491, 18.574], [5.089, 7.48, 14.887], [8.657, 0.736, 17.862], [7.08, 6.475, 20.077], [7.12, 9.307, 19.27], [8.356, 8.933, 15.678], [0.199, 5.273, 23.68], [1.951, 3.978, 23.306], [7.072, 10.096, 14.411], [3.689, 6.651, 20.098], [5.007, 4.942, 14.801], [7.2, 0.021, 23.682], [10.457, 1.841, 16.352], [10.357, 1.19, 19.994], [8.952, 5.232, 21.722], [6.533, 4.197, 18.591], [1.951, 10.481, 21.725], [5.451, 5.233, 21.724], [5.451, 2.508, 21.919], [7.234, 1.269, 20.049], [5.451, 3.979, 23.307], [7.2, 6.644, 22.206], [10.434, 9.306, 18.491], [5.403, 1.41, 18.099], [7.39, 8.741, 13.073], [1.951, 2.507, 21.917], [4.164, 3.511, 16.904], [3.7, 2.832, 23.733], [3.7, 1.392, 22.208], [5.441, 10.442, 19.591], [7.201, 8.08, 23.734], [1.949, 5.232, 21.723], [1.95, 9.228, 23.308], [1.606, 3.588, 18.615], [3.897, 1.263, 20.123], [0.199, 6.643, 22.206], [5.451, 9.229, 23.308], [0.199, 1.392, 22.207], [1.95, 7.759, 21.915], [3.7, 0.022, 23.683], [0.276, 6.266, 20.079], [0.915, 9.573, 16.015], [1.883, 9.348, 17.797], [2.096, 0.87, 18.0], [7.199, 1.393, 22.208], [3.7, 6.644, 22.206], [4.98, 8.34, 16.814], [7.831, 5.52, 16.228], [4.838, 1.644, 15.655], [8.601, 0.835, 14.695], [0.781, 5.486, 11.991], [3.104, 8.432, 16.335], [2.978, 5.636, 16.183], [2.334, 8.843, 14.101], [3.865, 4.156, 19.606], [8.977, 3.08, 15.171], [3.135, 5.042, 11.442], [3.761, 9.663, 12.522], [6.93, 2.806, 16.281], [5.727, 9.98, 15.915], [6.841, 7.568, 11.352], [4.174, 9.268, 18.487], [8.716, 6.884, 14.562], [2.174, 3.944, 13.503], [8.882, 5.61, 19.104]]}, "structure_after_r2SCAN": {"cell_angstrom": [10.5, 10.5, 29.0], "elements": "O Si Si O O O Si O O O O Si O Si Si O Si Si O O O Si Si O O O O O O O O O Si O O O Si Si O O O Si O O O O Si O Si O Si O O O O Si O O Si Si O O Si Si O O Si O Si O O O Hf O O Hf O O Hf O O O Hf Hf Hf O O Hf O O Hf O O Hf O O O Hf O O O O O O Hf Hf O O O O O O O O O O O Hf Hf O O O O O O Hf Hf O O Hf O O Hf Hf Hf O O O O Hf O Hf Hf Hf O Ca O O O Ca La O Ca Ca O O O La O La O La", "tags": "110111100111101011111011101101111001010000000011000001100111110010010000122122112221122122111222111111122111211212221221112122122211222221111221111111111111111111", "positions_angstrom": [[1.576, 2.602, 9.571], [1.704, 7.926, 9.371], [0.545, 3.571, 8.866], [2.874, 0.432, 9.989], [-0.088, 4.671, 9.802], [8.673, 1.87, 10.373], [2.635, 2.461, 13.058], [4.433, 6.752, 5.279], [5.133, 9.379, 5.774], [9.009, 9.357, 10.788], [4.872, 5.561, 9.57], [9.722, 5.568, 10.994], [0.424, 8.91, 12.718], [8.955, 9.348, 6.915], [5.492, 6.885, 13.83], [5.259, 4.156, 5.334], [0.923, 5.208, 13.514], [10.087, 8.381, 11.496], [1.666, 1.649, 12.016], [5.469, 1.428, 10.533], [8.83, 4.342, 11.694], [8.358, 6.497, 8.169], [3.629, 9.755, 10.823], [6.853, 2.866, 12.158], [4.11, 2.809, 12.35], [4.256, 7.725, 7.716], [8.654, 6.405, 9.768], [1.913, 6.41, 13.971], [6.817, 6.023, 8.092], [2.815, 1.557, 14.355], [10.095, 5.026, 14.38], [9.248, 7.0, 11.958], [5.883, 0.236, 9.492], [9.848, 2.943, 7.891], [9.446, 10.3, 8.129], [5.702, 0.991, 13.372], [4.066, 5.213, 5.713], [5.503, 1.944, 12.105], [5.896, 3.523, 7.745], [5.955, 1.586, 5.819], [10.474, 4.151, 5.602], [6.244, 3.152, 6.199], [1.408, 8.662, 7.952], [2.59, 8.597, 5.711], [10.284, 9.016, 5.99], [8.441, 7.936, 7.489], [7.928, 3.186, 10.969], [0.214, 0.432, 10.156], [6.064, 0.06, 6.433], [7.864, 3.404, 6.012], [1.165, 8.214, 6.419], [2.559, 4.74, 5.265], [1.379, 4.453, 7.768], [7.418, 10.425, 9.509], [4.755, 7.215, 12.42], [1.242, 4.994, 6.216], [0.971, 6.608, 6.248], [2.428, 6.447, 9.207], [1.54, 1.247, 10.442], [9.081, 0.227, 9.748], [5.111, 9.437, 10.16], [7.052, 4.045, 9.896], [9.262, 3.897, 6.677], [3.867, 6.323, 8.506], [2.766, 8.431, 10.478], [5.434, 0.229, 7.933], [4.122, 8.143, 6.118], [0.376, 7.715, 10.21], [6.134, 4.733, 8.806], [9.126, 5.378, 7.319], [7.634, 10.082, 6.276], [3.843, 5.244, 7.312], [4.882, 6.017, 19.386], [4.974, 8.246, 21.65], [4.972, 10.97, 21.456], [5.769, 5.138, 16.361], [8.473, 8.246, 21.648], [6.725, 5.76, 23.411], [9.392, 10.737, 16.173], [1.53, 7.467, 17.806], [8.476, 10.969, 21.457], [-0.278, 3.319, 23.461], [8.473, 4.467, 23.038], [-0.034, 2.608, 18.062], [6.975, 2.761, 18.022], [3.222, 5.761, 23.411], [8.471, 2.996, 21.648], [1.597, 6.023, 19.317], [3.222, 8.569, 23.463], [6.723, 3.318, 23.466], [8.454, 10.628, 19.344], [4.84, 6.806, 17.393], [6.92, 6.314, 13.342], [8.474, 9.716, 23.04], [-0.276, 8.568, 23.463], [-0.276, 0.511, 23.414], [8.705, 3.774, 18.231], [3.116, 2.976, 18.239], [5.663, 8.139, 14.874], [8.189, 1.14, 17.601], [6.604, 6.959, 19.821], [6.545, 9.765, 18.802], [8.225, 9.141, 15.704], [-0.278, 5.761, 23.411], [1.474, 4.466, 23.038], [6.863, 10.115, 14.396], [3.245, 7.127, 19.84], [4.724, 5.743, 14.693], [6.723, 0.509, 23.414], [10.076, 2.196, 16.153], [9.868, 1.643, 19.721], [8.475, 5.72, 21.454], [6.108, 4.614, 18.402], [1.474, 10.969, 21.456], [4.974, 5.72, 21.455], [4.974, 2.995, 21.651], [6.785, 1.691, 19.783], [4.974, 4.467, 23.038], [6.723, 7.131, 21.938], [10.026, 9.842, 18.204], [4.977, 1.931, 17.842], [7.524, 8.918, 12.969], [1.474, 2.995, 21.648], [3.886, 4.038, 16.603], [3.223, 3.319, 23.464], [3.223, 1.88, 21.939], [4.984, 10.997, 19.354], [6.724, 8.568, 23.465], [1.472, 5.72, 21.455], [1.473, 9.716, 23.039], [1.14, 4.234, 18.252], [3.464, 1.813, 19.856], [-0.278, 7.13, 21.937], [4.974, 9.717, 23.04], [-0.278, 1.88, 21.938], [1.473, 8.247, 21.647], [3.223, 0.51, 23.414], [-0.188, 6.769, 19.794], [0.728, 9.907, 15.877], [1.622, 9.487, 17.624], [1.703, 1.486, 17.812], [6.722, 1.881, 21.94], [3.223, 7.131, 21.937], [4.895, 8.868, 16.869], [7.559, 6.048, 16.319], [4.742, 2.024, 15.498], [8.33, 0.969, 14.592], [0.674, 5.524, 11.911], [3.098, 8.728, 16.031], [2.785, 6.28, 16.049], [2.21, 9.729, 14.018], [3.35, 4.661, 19.317], [8.651, 3.206, 14.727], [3.046, 5.951, 11.891], [3.728, 10.02, 12.355], [6.649, 3.312, 16.015], [5.552, 10.466, 15.924], [6.893, 7.81, 11.247], [3.68, 9.768, 18.293], [8.677, 7.147, 14.568], [1.99, 3.93, 13.348], [8.388, 5.993, 18.84]]}, "run_times": ["melt and quench of 2 cells with the learned potential PET-MAD, 64 runs (162 atoms): 2,109 to 5,651 s each on 4 vCPUs (AMD EPYC, Intel Xeon).", "r²SCAN relaxation, 128 runs (162 atoms): 99 to 1,797 s each on 16 vCPUs (AMD EPYC, Intel Xeon).", "HSE06 single point, 4 runs (162 atoms): 420 to 709 s each on 16 vCPUs (AMD EPYC)."]}